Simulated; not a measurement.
{"formula": "CaMg2(SO4)3", "space_group": "P6_3/m", "property": "surface energy and band edges", "of": {"face": "(1 0 -1 0)", "termination": "O, with 2 O at 0.61 Å beneath it as cut"}, "method": {"name": "r²SCAN on a slab", "program": "dft"}, "notes": ["The cut isn't flat, but goes round some atoms.", "The cut breaks 13.0 Mg–O (2.02 to 2.14 Å) bonds per nm², for the two new faces together.", "The slab is bare and stoichiometric. A learned potential (PET-OMat) chose its cut and starting positions, from which r²SCAN relaxed it, with its middle held.", "The remaining notes are on the crystal's structure and ground state.", "The gap in r²SCAN is typically 20 to 30% too narrow, by our tests."], "caution": "Some of these results are doubtful; see the notes after them.", "values": {"surface_energy_J_per_m2": null, "ionisation_energy_eV": null, "electron_affinity_eV": null}, "structure": {"cell": {"a": 8.323, "c": 7.381}, "sites": [["Ca", "2b", 0, 0, 0], ["Mg", "4f", "1/3", "2/3", 0.0484], ["S", "6h", 0.3624, 0.033, 0.25], ["O", "6h", 0.0441, 0.203, 0.25], ["O", "6h", 0.1254, 0.5235, 0.25], ["O", "12i", 0.1442, 0.7052, 0.5854]], "relaxed_in": "r²SCAN", "starting_structure": "a calculated one from the Materials Project", "slab": {"atoms": 108, "thickness_A": 21.6, "surface_cell": {"a": 7.38, "b": 8.32, "gamma": 90.0}}}, "ground_state": {"method": "r²SCAN", "program": "dft", "energy_above_hull_meV_per_atom": 6, "magnetic_order": "none"}, "notes_on_the_results": {"notes": ["More than 3.5 Å below the face, neighbouring atoms move 0.5 Å against each other as the slab relaxes, so it may no longer be a piece of this crystal. So its figures are unreliable, and none is given as a value."], "on_the_method": {"known_error": "None applies, since it gives no value."}}, "run_times": {"this_property": ["The learned potential PET-OMat, first guess at the structure, which DFT may not use (36 atoms): 12 s on 4 vCPUs (AMD EPYC).", "The learned potential PET-OMat, screening and relaxations of candidate slabs, 5 runs: from 5.0 min (at most 128 atoms, 1 face) to 19 min (at most 200 atoms, 8 faces) on 16 vCPUs (AMD EPYC), summing to 51 min.", "r²SCAN relaxation in a fixed cell, 8 runs (cell with vacuum): from 35 s (72 atoms, 6 k-points, 8 steps) to 3.5 min (180 atoms, 6 k-points, 6 steps) on 16 vCPUs (AMD EPYC), summing to 13 min.", "r²SCAN single point, 12 runs: from 18 s (72 atoms, 9 k-points, cell with vacuum) to 7.6 min (144 atoms, 35 k-points, cell with vacuum) on 16 vCPUs (AMD EPYC), summing to 21 min.", "r²SCAN single point, 4 runs (36 atoms): from 16 s (36 k-points) to 40 s (48 k-points) on 4 vCPUs (AMD EPYC), summing to 1.8 min.", "r²SCAN single point with band energies, 4 runs (cell with vacuum): from 75 s (108 atoms, 9 k-points, bands at 16 k-points) to 7.1 min (216 atoms, 6 k-points, bands at 17 k-points) on 16 vCPUs (AMD EPYC), summing to 18 min.", "r²SCAN single point with band energies (36 atoms, 3×3×3 k-mesh, bands at 1 k-point): 17 s on 4 vCPUs (AMD EPYC).", "HSE06 single point with band energies (36 atoms, 3×3×3 k-mesh, bands at 1 k-point): 39 s on 16 vCPUs (AMD EPYC).", "HSE06 single point (108 atoms, 2 k-points, cell with vacuum): 94 s on 16 vCPUs (AMD EPYC).", "Together these used 28 vCPU-hours.", "These runs were for 5 cuts of its faces together."]}}